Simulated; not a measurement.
{"formula": "Ag2CuAsO4", "space_group": "P1", "property": "point defect", "of": {"defect": "interstitial H"}, "method": {"name": "r²SCAN supercell at one k-point, searched from several starting structures in PBEsol, corrected for its size, and set against HSE06's band edges", "program": "VASP 6.6.1, with our DFT code for the band edges and the permittivity, and pydefect 0.10.1 for the correction", "known_error": "Hydrogen's levels were 0.07 eV from measured ones on average in eight semiconductors; formation energies were 0.5 eV off for Schottky and Frenkel pairs, nearly all in halides, and a like calculation of neutral oxygen vacancies was 0.8 eV off."}, "notes": ["Charges from +1 to −1 were calculated, in a supercell of 64 atoms whose images lie 10.1 Å apart. There, at one mean-value k-point, away from Γ, VASP relaxed twelve defect structures with PBEsol, and then, with r²SCAN, the best at each charge that the defect held. A relaxation stops, often at its first step in the second functional, once it is predicted to gain under 4 meV more in the first or 8 meV in the second, and that gain is counted. One that runs out of steps may have up to 50 meV left. The size correction (after Kumagai and Oba) uses a static permittivity of 10.7 to 12.7 by axis.", "Only its likeliest places were calculated, so a lower one may have been missed. Only the nearest neighbours are listed, so longer bonds may be left out.", "The remaining notes are on the crystal's structure and ground state.", "r²SCAN binds monovalent Cu in oxides too weakly against divalent Cu and the metal, by about 0.1 eV for each Cu atom in our test against measurement. So it makes Cu₂O unstable against CuO and Cu, though the real one is stable.", "r²SCAN puts Cu's and Ag's filled d levels too high, so such a compound's gap is typically 0.8 to 1.5 eV too narrow, and can close."], "values": {"host_band_gap_eV": 1.1, "stable_charges": [1, 0], "transition_levels": [{"charges": "+1/0", "above_valence_band_eV": 0.99, "below_conduction_band_eV": 0.11, "kind": "shallow donor"}], "formation_energy_with_fermi_level_at_valence_band_top_eV": {"+1": 0.27, "0": 1.25, "-1": 2.96}, "formation_energy_with_fermi_level_in_mid_gap_eV": 0.82, "growth_for_these_energies": {"favours_the_defect": "most", "chemical_potentials_from_elements_at_0_K_eV": {"H": -1.03}, "in_equilibrium_with": ["the phases into which the crystal would decompose, in its place", "elemental Ag", "solid AgCu₄(AsO₄)₃ from the Materials Project", "solid Ag₃AsO₄ (structure by analogy)", "solid AgCuH₃As₂O₈ from the Materials Project"]}}, "structure": {"cell": {"a": 4.998, "b": 5.058, "c": 5.294, "alpha": 63.7, "beta": 64.95, "gamma": 85.22}, "sites": [["Ag", "1a", 0, 0, 0], ["Ag", "1a", 0.1661, 0.7502, 0.5344], ["Cu", "1a", 0.3814, 0.6061, 0.9755], ["As", "1a", 0.7407, 0.3126, 0.4837], ["O", "1a", 0.0924, 0.2628, 0.2618], ["O", "1a", 0.5272, 0.9908, 0.6308], ["O", "1a", 0.6147, 0.5976, 0.2576], ["O", "1a", 0.753, 0.3794, 0.7667]], "relaxed_in": "r²SCAN", "starting_structure": "a calculated one from the Alexandria database"}, "ground_state": {"method": "r²SCAN", "program": "our DFT code", "energy_above_hull_meV_per_atom": 71, "magnetic_order": "none"}, "notes_on_the_results": {"notes": ["Aligned by the mean electrostatic potential, HSE06's valence-band top lies 0.74 eV below r²SCAN's, and its conduction-band bottom 0.04 eV above r²SCAN's, whose gap is 0.31 eV with the supercell's settings. Unless it is said below, a deep level stays put while those edges move, so its depth changes by that edge's shift.", "The level (+1/0) is shallow: no deeper state of its electron was found by a search that began in PBEsol, and a hydrogen-like model with a calculated band mass of 1.1 free-electron masses binds it by roughly 0.11 eV. No negative state was found to be stable in the gap (though the crossing (+1/−1) lies only 0.25 eV inside the conduction band).", "At a charge of +1, it has 1 O at 1.02 Å.", "At a charge of −1 it or the atoms near it can rearrange, but the best such structure that was found misses being stable by 0.61 eV where it comes nearest: it has 1 Cu at 1.61 Å and 2 Ag at 1.75 to 1.93 Å.", "These energies put the crystal 71 meV per atom above its competing phases of other formulas, so it is taken as level with them, which narrows the chemical potentials' range or fixes them. From H₂ gas at 1000 K and 1 bar, whatever else that would form, H⁺ costs −0.05 eV with the Fermi level at the valence-band top.", "H₂ and O₂ are taken as no richer than at 1000 K and 1 bar, and all else is at 0 K. Steam and hydrogen's other gaseous compounds are counted only as solids at 0 K, so in a crystal that hydrogen reduces easily the true formation energy is higher. No growth is in equilibrium with so unstable a crystal. Its own atoms' chemical potentials are on average 0.07 eV higher than those that are used, and one element's may be many times that, which would shift the formation energies, but not the levels."]}, "run_times": {"this_property": ["Our DFT code, r²SCAN single point (8 atoms, 100 k-points): 7 s on 4 vCPUs (Intel Xeon 6975P-C).", "Our DFT code, HSE06 single point with band energies (8 atoms, 150 k-points, bands at 2 k-points): 2.1 min on 16 vCPUs (AMD EPYC).", "Our DFT code, r²SCAN single point with band energies (8 atoms, 180 k-points, bands at 4 k-points): 24 s on 4 vCPUs (Intel Xeon 6975P-C).", "Our DFT code, r²SCAN DFPT Γ-point phonons, permittivity and Born charges with their ground state (8 atoms, 216 k-points, further k-points of its own for the field's response): 1.9 min on 16 vCPUs (AMD EPYC).", "pydefect, finite-size charge corrections, 12 runs: 2 to 3 s each on 4 vCPUs, summing to 28 s.", "Its runs, timed or not, include those on the perfect crystal, and any on an element, but not those behind its hull of competing phases."]}}